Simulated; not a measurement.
{"formula": "LaRh3B2", "space_group": "P6/mmm", "property": "phonon spectrum", "method": {"name": "harmonic phonons by finite displacements in r²SCAN", "program": "The DFT code for the forces and phonopy 4.13 for the interpolation, with our own scripts for the force constants and sums", "known_error": "In our tests on crystals that r²SCAN makes metals without moments, the entropy at 298 K was typically 2% from the measured one and at worst 13% too low (13 crystals), the highest optical frequency at Γ, without any longitudinal shift, typically 4% and at worst 14% (14), and the zone's boundary wasn't tested."}, "notes": ["The force constants are from frozen waves at 6 distinct wavevectors, on a superlattice that is at least 10 Å across.", "The electrons are smeared by 0.15 eV, which weakens any anomaly that comes from the Fermi surface.", "The sums over the modes are given whether or not the crystal survives to each temperature, and leave out anharmonicity, thermal expansion and the electrons' part.", "The k-points can move a metal's low modes far: in our tests a denser mesh raised one by half in one metal, and made a large imaginary one real in another.", "An instability that the Fermi surface causes between the calculated wavevectors could be missed, as could a weak one to a uniform strain.", "The Debye temperature is that of a Debye spectrum with the same mean frequency, and can lie far from the usual one, which rests on the sound waves.", "The dispersion's lines are in the reciprocal axes of the conventional cell, and run from Γ up to the wave that doubles the primitive cell. A point with * is interpolated, which is least sure for the lowest branches, and can make a real mode imaginary."], "structure": {"cell": {"a": 5.496, "c": 3.128}, "sites": [["La", "1a", 0, 0, 0], ["Rh", "3g", 0.5, 0, 0.5], ["B", "2c", "1/3", "2/3", 0]], "relaxed_in": "r²SCAN", "starting_structure": "a measured one from the Crystallography Open Database"}, "values": {"has_imaginary_modes": false, "highest_frequency_cm-1": 614, "optical_frequencies_at_gamma_cm-1": [108, 109, 109, 122, 122, 126, 204, 204, 271, 271, 283, 416, 481, 481, 549], "frequencies_at_zone_boundary_cm-1": {"L": [49, 71, 106, 122, 133, 149, 153, 167, 182, 190, 200, 235, 371, 382, 387, 407, 518, 571], "A": [75, 75, 83, 83, 119, 119, 133, 149, 164, 215, 215, 240, 358, 358, 407, 407, 473, 614], "M": [77, 95, 95, 99, 99, 117, 124, 158, 168, 194, 218, 258, 287, 383, 420, 455, 477, 499]}, "dispersion_cm-1": {"(ζ, 0, 0)": {"ζ = 0": [0, 0, 0, 108, 109, 109, 122, 122, 126, 204, 204, 271, 271, 283, 416, 481, 481, 549], "ζ = 1/8*": [28, 31, 54, 108, 108, 110, 121, 126, 128, 205, 208, 272, 280, 282, 419, 477, 481, 544], "ζ = 1/4*": [52, 58, 97, 104, 105, 113, 116, 138, 138, 204, 214, 274, 277, 312, 430, 464, 479, 530], "ζ = 3/8*": [69, 79, 101, 102, 107, 116, 119, 151, 157, 198, 217, 264, 284, 354, 441, 445, 478, 511], "ζ = 1/2": [77, 95, 95, 99, 99, 117, 124, 158, 168, 194, 218, 258, 287, 383, 420, 455, 477, 499]}, "(ζ, ζ, 0)": {"ζ = 0": [0, 0, 0, 108, 109, 109, 122, 122, 126, 204, 204, 271, 271, 283, 416, 481, 481, 549], "ζ = 1/6*": [58, 68, 101, 105, 110, 111, 122, 126, 150, 201, 217, 270, 282, 323, 434, 458, 478, 524], "ζ = 1/4*": [72, 94, 99, 109, 111, 114, 131, 135, 170, 185, 228, 257, 295, 368, 431, 454, 475, 499], "ζ = 1/3*": [73, 106, 106, 108, 108, 109, 142, 142, 168, 177, 243, 243, 303, 401, 401, 472, 476, 476], "ζ = 1/2": [77, 95, 95, 99, 99, 117, 124, 158, 168, 194, 218, 258, 287, 383, 420, 455, 477, 499]}, "(0, 0, ζ)": {"ζ = 0": [0, 0, 0, 108, 109, 109, 122, 122, 126, 204, 204, 271, 271, 283, 416, 481, 481, 549], "ζ = 1/8*": [38, 38, 57, 98, 98, 112, 118, 118, 127, 215, 215, 278, 288, 288, 458, 464, 464, 535], "ζ = 1/4": [61, 61, 88, 88, 101, 106, 106, 129, 130, 219, 219, 263, 340, 340, 422, 422, 505, 538], "ζ = 3/8*": [71, 71, 91, 91, 105, 105, 132, 135, 154, 217, 217, 247, 377, 377, 389, 389, 481, 595], "ζ = 1/2": [75, 75, 83, 83, 119, 119, 133, 149, 164, 215, 215, 240, 358, 358, 407, 407, 473, 614]}}, "density_of_states": {"bin_width_cm-1": 40, "percent_of_modes": [1, 10, 21, 15, 7, 10, 4, 3, 3, 9, 4, 4, 3, 4, 2, 0]}, "mean_frequency_cm-1": 235, "mean_frequency_by_element_cm-1": {"La": 103, "Rh": 155, "B": 421}, "debye_temperature_of_the_mean_frequency_K": 451, "widest_gap_cm-1": 0, "zero_point_energy_meV_per_atom": 43.7, "vibrational_free_energy_meV_per_atom": {"50 K": 43, "100 K": 40, "200 K": 24, "298 K": -2, "600 K": -120, "1000 K": -335}, "vibrational_entropy_J_per_K_mol_atoms": {"50 K": 3.0, "100 K": 9.6, "200 K": 20.8, "298 K": 29.0, "600 K": 45.2, "1000 K": 57.6}, "isochoric_heat_capacity_J_per_K_mol_atoms": {"50 K": 6.2, "100 K": 12.8, "200 K": 19.2, "298 K": 21.8, "600 K": 24.1, "1000 K": 24.6}, "isochoric_specific_heat_at_298_K_J_per_g_K": 0.279, "mean_on_site_force_constant_N_per_m": {"La": 100, "Rh": 172, "B": 119}, "rms_displacement_along_one_axis_at_298_K_Å": {"La": 0.086, "Rh": 0.076, "B": 0.085}, "rms_displacement_along_one_axis_at_0_K_Å": {"La": 0.037, "Rh": 0.036, "B": 0.064}, "rms_displacement_by_axis_at_298_K_Å": {"La": {"c": 0.072, "perpendicular to c": 0.092}, "Rh": {"c": 0.097, "perpendicular to c": 0.062}, "B": {"c": 0.079, "perpendicular to c": 0.088}}}, "measured": ["Measured: Debye temperature 518 K (hexagonal kagome-layered structure, calorimetric, heat capacity)."], "ground_state": {"method": "r²SCAN", "program": "dft", "energy_above_hull_meV_per_atom": 20, "magnetic_order": "none"}, "notes_on_the_results": {"notes": ["The zone's boundary is listed only where a wave doubles the cell. The softest mode there has 86% of its kinetic energy on La and 14% on Rh, and moves the atoms mostly perpendicular to c. La moves furthest.", "The spectrum has no gap wider than 6 cm⁻¹."]}, "run_times": {"this_property": ["r²SCAN single point (6 atoms, 1,600 k-points): 13 s on 4 vCPUs (AMD EPYC).", "r²SCAN single point, 20 runs: from 19 s (6 atoms, 1,600 k-points) to 93 s (24 atoms, 400 k-points) on 16 vCPUs (AMD EPYC), summing to 15 min.", "phonopy, phonon spectrum and thermal properties from given force constants (6 atoms): 2 s on 4 vCPUs (AMD EPYC).", "phonopy, phonon density of states from given force constants (6 atoms): 1 s on 4 vCPUs (AMD EPYC).", "phonopy, phonon dispersion from given force constants (6 atoms): 1 s on 4 vCPUs (AMD EPYC).", "Together these used 4.1 vCPU-hours."]}}